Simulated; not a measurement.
{"formula": "Ba2Au7In", "space_group": "P-4m2", "property": "Mössbauer parameters", "of": {"nucleus": "197Au"}, "method": {"name": "r²SCAN", "program": "dft", "known_error": "Those of linear gold(I) were 11 to 38% too small, and those of square-planar gold(III) up to 1.9 mm/s off, most of all where the measured one is near zero."}, "notes": ["Spin–orbit coupling is left out, which can move the gradients at and beside Au and In. In our tests it moved some heavy elements' by next to nothing, and Bi's in Bi₂Se₃ by over half.", "The line was fitted to shifts from −1.47 to +2.45 mm/s, so one outside that range may be further off."], "values": {"sites": {"Au1": {"isomer_shift_mm_per_s": null, "quadrupole_splitting_mm_per_s": 0.99, "Vzz_1e21_V_per_m2": 9.29, "asymmetry": 0, "Vzz_axis": "along c"}, "Au2": {"isomer_shift_mm_per_s": null, "quadrupole_splitting_mm_per_s": 1.09, "Vzz_1e21_V_per_m2": 10.3, "asymmetry": 0, "Vzz_axis": "along c"}, "Au3": {"isomer_shift_mm_per_s": null, "quadrupole_splitting_mm_per_s": 0.69, "Vzz_1e21_V_per_m2": 6.48, "asymmetry": 0, "Vzz_axis": "along c"}, "Au4": {"isomer_shift_mm_per_s": null, "quadrupole_splitting_mm_per_s": -1.94, "Vzz_1e21_V_per_m2": -18.2, "asymmetry": 0.07, "Vzz_axis": "along c (towards a neighbouring Au)"}, "Au5": {"isomer_shift_mm_per_s": null, "quadrupole_splitting_mm_per_s": -2.22, "Vzz_1e21_V_per_m2": -20.9, "asymmetry": 0.07, "Vzz_axis": "along c (towards a neighbouring Au)"}}}, "structure": {"cell": {"a": 4.552, "c": 11.951}, "sites": [["Ba", "2g", 0, 0.5, 0.2357], ["Au", "1a", 0, 0, 0], ["Au", "1b", 0.5, 0.5, 0], ["Au", "1c", 0.5, 0.5, 0.5], ["Au", "2g", 0, 0.5, 0.6381], ["Au", "2g", 0, 0.5, 0.8634], ["In", "1d", 0, 0, 0.5]], "relaxed_in": "r²SCAN", "starting_structure": "a calculated one from the Alexandria database"}, "ground_state": {"method": "r²SCAN", "program": "dft", "energy_above_hull_meV_per_atom": 36, "magnetic_order": "none"}, "notes_on_the_results": {"notes": ["The parameters are for atoms at rest. Velocities are for the γ ray of 77.3 keV. The splitting has the sign of eQVzz, for the ground level's tabulated quadrupole moment Q of +547 mb (Stone, IAEA, INDC(NDS)-0833, 2021). A site's number counts its element's sites in the structure's order.", "At Au1 the isomer shift comes out as +2.63 mm/s.", "At Au2 the isomer shift comes out as +2.45 mm/s.", "At Au3 the isomer shift comes out as +2.45 mm/s.", "At Au4 the isomer shift comes out as +3.74 mm/s.", "At Au5 the isomer shift comes out as +3.55 mm/s.", "By Löwdin's projections in the DFT code, Au2's d orbitals hold 9.78 electrons, and dxy + dx²−y² − (dxz + dyz)/2 − dz² is +0.02, with z along the axis of Vzz; Au4's d orbitals hold 9.70 electrons, and dxy + dx²−y² − (dxz + dyz)/2 − dz² is +0.01, with z along the axis of Vzz; Au5's d orbitals hold 9.73 electrons, and dxy + dx²−y² − (dxz + dyz)/2 − dz² is +0.01, with z along the axis of Vzz. These counts move charge from anions to cations, so they compare only between sites with like neighbours, and to about 0.03 electron. A positive imbalance makes Vzz more positive, but uneven p orbitals, which aren't counted, often outweigh it.", "The isomer shift is against a source in Pt, from the density at the nucleus by a straight line that is fitted to the measured shifts of 12 sites. It misses those by nearly a fifth of their range, so the shift isn't given as a value."]}, "run_times": {"this_property": ["r²SCAN single point with electric field gradients (10 atoms, 1,620 k-points): 2.0 min on 4 vCPUs (Intel Xeon).", "r²SCAN single point with electric field gradients on a coarser k-mesh as a check (10 atoms, 768 k-points): 77 s on 4 vCPUs (Intel Xeon).", "r²SCAN single point (10 atoms, 384 k-points): 1.7 min on 4 vCPUs (Intel Xeon).", "Together these used 20 vCPU-minutes."]}}